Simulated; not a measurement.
{"formula": "Li3CeY2Te6", "space_group": "C2/m", "property": "band gap", "method": {"name": "HSE06, without phonons or spin–orbit coupling", "program": "dft", "known_error": "We have no test on such magnets, and in our tests on 44 magnetic insulators of 3d metals HSE06 missed the measured gap by 0.7 eV on average."}, "notes": ["The least direct gap is taken within one spin.", "HSE06's band edges were sought on its k-mesh, at points where the ground state's bands lie at or near their edges, and where its own levels pointed to a narrower gap. So a place that symmetry doesn't fix is usually taken from those bands, and is only rough.", "Spin–orbit coupling, which is left out, splits a partly filled f shell, and may change this gap markedly.", "Coordinates of k are in the reciprocal axes of the conventional cell.", "The remaining notes are on the crystal's structure and ground state.", "r²SCAN leaves the 4f electron of trivalent Ce at the Fermi level, which can make an insulator a metal. A partly filled 4f shell has several states in r²SCAN, and a calculation can end in one that is up to 0.1 eV per atom above the lowest.", "r²SCAN+rVV10 can choose the wrong magnetic order, or give one to a crystal that really has none."], "caution": "The crystal's structure or ground state is in some doubt; see the notes after the results.", "structure": {"cell": {"a": 7.589, "b": 13.146, "c": 7.467, "beta": 109.81}, "sites": [["Li", "2a", 0, 0, 0], ["Li", "4g", 0, 0.3337, 0], ["Ce", "2d", 0, 0.5, 0.5], ["Y", "4h", 0, 0.1668, 0.5], ["Te", "4i", 0.2436, 0, 0.7582], ["Te", "8j", 0.243, 0.1712, 0.2428]], "relaxed_in": "r²SCAN+rVV10", "starting_structure": "a calculated one from the Alexandria database"}, "values": {"band_gap_eV": 1.57, "gap_type": "between opposite spins", "valence_top_at": "Γ", "conduction_bottom_at": "zone-boundary point k = (0, 1, 0)", "least_direct_gap_eV": 2.21, "least_direct_gap_at": "near k = (0, 0.67, 0)", "band_gap_with_spin_orbit_eV": null}, "ground_state": {"method": "r²SCAN+rVV10", "program": "dft", "energy_above_hull_meV_per_atom": 7, "band_gap_eV": 0.74, "band_gap_with_spin_orbit_eV": 0.68, "magnetic_order": "ferromagnetic", "kind_of_order_is_decided_in_this_method": false}, "notes_on_the_results": {"notes": ["The valence top is in the minority spin, and the conduction bottom in the other.", "HSE06 with spin–orbit coupling isn't set up here for magnets. The change that the coupling makes in r²SCAN+rVV10 would leave a gap of 1.51 eV, but what it does to this partly filled shell there needn't hold in HSE06.", "The remaining notes are on the crystal's structure and ground state.", "The magnetic order is undecided, since the lowest states are too close to rank with confidence. The spins lie 7.5 Å or more apart and hardly couple, so they would be paramagnetic at all but the lowest temperatures."]}, "run_times": {"this_property": ["HSE06 single point with band energies (12 atoms, 3×3×3 k-mesh, bands at 7 k-points, spin-polarised): 9.6 min on 16 vCPUs (Intel Xeon)."]}}